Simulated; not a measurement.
{"series": "C2H2* → 2 CH* on θ-CuAl₂(001)", "what_changes": "the layer that covers the face", "about": "These values are gathered from the members' own records, and the series may have further members that aren't given here. A pair of members is compared in the methods that have both. The methods disagree on it if two put it in opposite orders, each by more than any stated margin, and it's otherwise too close to tell if one is within that margin. Signs are counted likewise. A percentage is null where the mean size is within the margin. Agreement between methods doesn't show that they're right.", "quantities": [{"quantity": "the top above the free molecule, in eV", "methods_and_checks": ["Plane-wave PAW DFT. rev-vdW-DF2 made the structures and vibrations, from starts that learned potentials proposed, and r²SCAN+rVV10, optB88-vdW and RPBE are single points on those structures. optB88-vdW is close kin to rev-vdW-DF2, so their agreement shows little. RPBE has no dispersion, so it binds large fragments too weakly, to the slab and to each other. A star marks what is adsorbed. Energies are electronic, with no zero-point energy unless they say so. PET-MAD ran with D3 dispersion. A covered cell keeps its whole layer, and no barrier to getting through that is counted. Against 15 barriers of small molecules on Ru, Rh, Ir and NiAl, derived from measurements (three are those of functionals that match molecular beams, one of them RPBE), the mean absolute error was 0.41 eV (46% of the mean size) in rev-vdW-DF2, 0.50 (55%) in r²SCAN+rVV10, 0.35 (39%) in optB88-vdW and 0.16 (18%) in RPBE. On average rev-vdW-DF2 put the 7 from the gas 0.56 eV (77%) too low, the 5 splittings on the surface 0.29 eV (31%) too low and the 3 recombinations 0.28 eV (22%) too high. In rev-vdW-DF2, 29 differences between them of over 0.2 eV (0.87 on average) were 58% off, and 86% had the right sign. So rev-vdW-DF2 missed our pass mark (0.2 eV and 25%, with differences under 50% off and 85% right in sign). RPBE met it. Trends between faces are barely tested. No measured case had a halogen, a precursor or a large ligand, or was on Mo or a silicide. That check is of clean faces. Among spectators only two values were checked, water's binding among O on Ru and CO's barrier to burning among O on Rh (with 0.44 of a layer, against the measured 0.5), and the mean absolute error was 0.18 eV (20% of the mean size) in rev-vdW-DF2, 0.33 (37%) in r²SCAN+rVV10, 0.18 (21%) in optB88-vdW and 0.27 (30%) in RPBE. These are too few for a pass."], "members": [{"member": "none", "rev-vdW-DF2": -0.99, "r²SCAN+rVV10": -1.18, "optB88-vdW": -1.06, "RPBE": -0.4}, {"member": "N*, 8 in the cell, or 5.5 a nm²", "note": "Its own record lists doubts. ", "rev-vdW-DF2": -1.15, "r²SCAN+rVV10": -1.38, "optB88-vdW": -1.27, "RPBE": -0.25}], "agreement": {"margin": 0.05, "all methods but RPBE": {"on_each_member's_sign": {"agree": 2, "disagree": 0}, "on_each_pair's_order": {"agree": 1, "disagree": 0}}, "all methods": {"on_each_member's_sign": {"agree": 2, "disagree": 0}, "on_each_pair's_order": {"agree": 0, "disagree": 1}}, "r²SCAN+rVV10 against rev-vdW-DF2": {"on_each_member's_sign": {"agree": 2, "disagree": 0}, "on_each_pair's_order": {"agree": 1, "disagree": 0}, "mean_difference": -0.21, "mean_absolute_difference_as_percent_of_the_mean_size": 19.6, "mean_absolute_difference_in_changes_between_members_as_percent_of_their_mean_size": 25.0}, "optB88-vdW against rev-vdW-DF2": {"on_each_member's_sign": {"agree": 2, "disagree": 0}, "on_each_pair's_order": {"agree": 1, "disagree": 0}, "mean_difference": -0.095, "mean_absolute_difference_as_percent_of_the_mean_size": 8.9, "mean_absolute_difference_in_changes_between_members_as_percent_of_their_mean_size": 31.3}, "RPBE against rev-vdW-DF2": {"on_each_member's_sign": {"agree": 2, "disagree": 0}, "on_each_pair's_order": {"agree": 0, "disagree": 1}, "mean_difference": 0.745, "mean_absolute_difference_as_percent_of_the_mean_size": 69.6, "mean_absolute_difference_in_changes_between_members_as_percent_of_their_mean_size": 193.8}}}]}